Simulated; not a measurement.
{"material": "amorphous In₆₀Ga₃₂Zn₈ oxide", "family": "amorphous oxide semiconductors", "design": {"base": "In", "second": "Zn", "second_percent": 8, "third": "Ga", "third_percent": 32, "fourth": null, "fourth_percent": 0}, "nominal_atomic_percent": {"Ga": 13.01, "In": 24.39, "O": 59.35, "Zn": 3.25}, "method": "One cell of this glass, which learned potentials quenched from the melt and DFT then relaxed. One cell's values scatter about the glass's. Springs kept the hot anions from pairing. So fast a quench leaves more disorder than a real glass has, and the composition may really crystallise or unmix. VASP then calculated the cells in r²SCAN+rVV10 at one k-point, without spin. A cell counts as relaxed if no force is over 0.15 eV/Å. A learned potential proposes how the ions follow a strain or a field, and directions in which it slides are pinned. That can leave one cell's modulus a fifth too high. The moduli are Voigt's averages, an upper bound. Neighbours are counted within 1.32 times the cation's usual distance to its three nearest anions, and their means are over the cations. The mean bond length averages each kind of bond's median. The formation energy is from the elements' crystals and molecules, whose runs had their own cutoff and k-meshes, with no correction. The electrons' responses are plain r²SCAN's. ε∞ is from our DFT code, by perturbation theory on a 3×3×3 mesh, with the cells as VASP had relaxed them. The ions' part of κ is VASP's, with Born charges from a finite field at one k-point. The spectrum is VASP's, of independent electrons on a 3×3×3 mesh, with the empty bands raised by HSE06's shift. Tauc's line is fitted where α is 30,000 to 200,000 per cm, and no gap is given where it ends well below the cells' lowest transitions. The index is at 633 nm, from our DFT code's ε∞, with that spectrum's dispersion.", "check_against_measurements": {"summary": "Against measurements on dense films and bulk glasses of oxides and oxynitrides, this method's mean error, and its root-mean-square error in a change, were: density 1% low and 5% (45 cases); Young's modulus 18% low and 21% (29 cases); index 1% high and 3% (34 cases); dielectric constant κ 3% low and 37% (76 cases); Tauc gap 13% low and 23% (31 cases, and 1 with no value). Over amorphous materials of all sorts, they were 1% high and 2% for 50 bond lengths, and 1% high and 13% for 53 coordination numbers. No formation energy or thermal conductivity was compared. Those cases had ε∞ from VASP's finite field at one k-point, so the index and κ with our DFT code's ε∞ haven't been compared with measurements.", "properties": {"density": {"bar": "met", "least_change_taken_as_resolved": "12%"}, "Young's modulus": {"bar": "missed, with an error in a change of 21% (23% among films), against a bar of 11% and 64% for predicting no change", "least_change_taken_as_resolved": "26%"}, "refractive index": {"bar": "missed, with an error in a change of 4.1% among films, against a bar of 3.5% and 19% for predicting no change", "least_change_taken_as_resolved": "7%"}, "dielectric constant κ": {"bar": "missed, with an error in a change of 37% (45% among films), against a bar of 15% and 90% for predicting no change", "least_change_taken_as_resolved": "57%"}, "mean bond length": {"bar": "missed, with an error in a change of 2.7% among films, against a bar of 2% and 22% for predicting no change", "least_change_taken_as_resolved": "4%"}, "mean coordination number": {"bar": "missed, with an error in a change of 13% (15% among films), against a bar of 10% and 69% for predicting no change", "least_change_taken_as_resolved": "17%"}}}, "atoms_in_the_cell": {"Ga": 13, "In": 25, "O": 60, "Zn": 3}, "density_g_per_cm3": 6.195, "youngs_modulus_gpa": 88.98, "mean_coordination": 5.122, "mean_bond_length_angstrom": 2.07, "formation_energy_ev_per_atom": -1.836, "static_dielectric_constant": 13.004, "refractive_index": 2.09, "bulk_modulus_gpa": 88.117, "shear_modulus_gpa": 33.409, "electronic_dielectric_constant": 4.146, "hse06_gap_between_levels_at_gamma_ev": 2.434, "failures": [], "structure_from_the_learned_potential": {"cubic_cell_side_angstrom": 11.008, "positions_angstrom": {"Ga": [[0.644, 8.936, 1.417], [6.41, 4.06, 5.809], [6.834, 0.975, 5.812], [4.751, 4.182, 1.318], [9.421, 8.03, 2.633], [4.979, 1.006, 8.183], [8.488, 1.241, 8.719], [8.463, 9.808, 4.545], [2.718, 0.521, 5.987], [4.095, 7.236, 1.495], [2.616, 10.937, 2.229], [3.707, 3.122, 6.48], [8.161, 8.62, 9.5]], "In": [[5.888, 10.066, 2.818], [1.98, 2.549, 0.715], [2.109, 8.338, 7.313], [1.231, 5.441, 2.026], [7.946, 6.054, 0.523], [0.358, 10.053, 4.988], [9.606, 3.372, 0.112], [6.174, 3.814, 9.063], [6.013, 8.96, 6.769], [9.215, 4.662, 7.981], [7.449, 3.11, 2.962], [9.404, 5.192, 4.259], [1.003, 2.141, 7.917], [2.368, 4.914, 9.203], [10.428, 1.664, 2.801], [0.048, 6.938, 10.003], [8.56, 10.536, 0.721], [4.242, 6.249, 6.512], [6.498, 6.854, 3.556], [5.251, 7.029, 9.397], [2.969, 8.265, 4.082], [5.392, 1.312, 0.116], [10.819, 9.934, 8.779], [0.872, 5.336, 6.138], [3.219, 9.874, 10.291]], "O": [[7.223, 4.621, 7.34], [4.624, 4.516, 5.522], [2.394, 9.467, 1.099], [0.155, 3.566, 1.464], [0.871, 0.929, 6.024], [2.224, 4.001, 7.136], [5.271, 2.728, 7.394], [1.944, 9.844, 8.716], [9.6, 5.416, 10.065], [0.439, 5.203, 4.065], [2.767, 9.721, 5.686], [5.593, 7.413, 5.381], [6.383, 2.475, 4.818], [9.636, 7.989, 8.621], [10.601, 3.46, 6.863], [8.101, 8.147, 0.271], [2.703, 6.825, 2.578], [1.467, 3.088, 9.758], [7.946, 4.079, 1.195], [2.407, 6.909, 5.669], [9.12, 1.521, 1.202], [1.655, 5.903, 10.904], [1.197, 6.433, 8.143], [8.034, 9.213, 6.25], [4.202, 8.017, 7.712], [6.668, 8.276, 8.596], [6.577, 10.953, 1.12], [5.545, 2.692, 2.187], [9.295, 3.014, 4.01], [6.61, 1.65, 9.3], [9.886, 8.481, 4.425], [3.095, 1.35, 7.631], [7.242, 4.947, 4.35], [5.448, 5.881, 1.75], [8.568, 10.483, 9.625], [4.823, 8.275, 2.909], [4.309, 5.34, 8.493], [4.824, 3.348, 10.663], [4.131, 0.068, 3.259], [3.33, 0.895, 0.623], [4.831, 10.864, 9.593], [1.331, 1.236, 2.306], [10.948, 7.232, 1.768], [1.474, 9.573, 3.304], [0.154, 9.061, 6.798], [4.227, 7.984, 10.865], [10.453, 0.941, 8.664], [9.988, 9.748, 1.965], [7.573, 8.739, 3.151], [6.636, 5.628, 10.014], [5.53, 0.002, 6.698], [9.757, 5.974, 6.286], [3.362, 1.99, 5.067], [2.974, 4.052, 1.757], [8.279, 1.369, 6.85], [8.777, 3.023, 9.278], [8.512, 6.386, 2.656], [9.771, 0.31, 4.413], [7.048, 0.003, 4.28], [0.157, 8.921, 10.604]], "Zn": [[9.884, 1.886, 5.788], [4.595, 1.949, 3.676], [9.511, 7.921, 6.576]]}}, "structure_relaxed_by_dft": {"cubic_cell_side_angstrom": 10.976, "positions_angstrom": {"Ga": [[0.672, 8.908, 1.449], [6.371, 4.048, 5.796], [6.808, 0.978, 5.773], [4.723, 4.167, 1.296], [9.391, 7.998, 2.619], [4.975, 1.003, 8.154], [8.458, 1.251, 8.69], [8.447, 9.784, 4.523], [2.723, 0.523, 5.97], [4.041, 7.224, 1.468], [2.624, 10.885, 2.226], [3.691, 3.121, 6.45], [8.138, 8.579, 9.47]], "In": [[5.877, 10.032, 2.798], [1.965, 2.527, 0.724], [2.084, 8.319, 7.31], [1.234, 5.401, 2.056], [7.93, 6.024, 0.538], [0.36, 10.026, 4.978], [9.592, 3.352, 0.097], [6.177, 3.8, 9.028], [5.976, 8.935, 6.741], [9.183, 4.708, 7.981], [7.417, 3.093, 2.951], [9.366, 5.179, 4.261], [0.997, 2.15, 7.9], [2.391, 4.892, 9.201], [10.397, 1.674, 2.801], [0.082, 6.924, 10.031], [8.543, 10.493, 0.718], [4.212, 6.232, 6.489], [6.456, 6.822, 3.527], [5.25, 6.993, 9.358], [2.984, 8.232, 4.084], [5.363, 1.305, 0.113], [10.775, 9.923, 8.768], [0.86, 5.327, 6.14], [3.192, 9.835, 10.248]], "O": [[7.202, 4.649, 7.31], [4.588, 4.516, 5.472], [2.456, 9.375, 1.12], [0.151, 3.547, 1.483], [0.864, 0.938, 6.026], [2.218, 4.002, 7.134], [5.295, 2.73, 7.326], [1.934, 9.878, 8.663], [9.602, 5.401, 10.072], [0.438, 5.159, 4.071], [2.75, 9.687, 5.675], [5.537, 7.408, 5.338], [6.344, 2.473, 4.773], [9.63, 7.94, 8.625], [10.563, 3.48, 6.868], [8.086, 8.128, 0.286], [2.689, 6.789, 2.602], [1.436, 3.082, 9.749], [7.936, 4.046, 1.196], [2.372, 6.893, 5.665], [9.121, 1.5, 1.174], [1.712, 5.886, 10.909], [1.205, 6.419, 8.153], [7.997, 9.201, 6.231], [4.177, 8.0, 7.696], [6.672, 8.207, 8.533], [6.558, 10.91, 1.096], [5.528, 2.659, 2.133], [9.262, 3.006, 4.017], [6.581, 1.636, 9.27], [9.869, 8.441, 4.415], [3.103, 1.383, 7.611], [7.206, 4.937, 4.332], [5.422, 5.864, 1.722], [8.545, 10.446, 9.579], [4.806, 8.251, 2.872], [4.321, 5.305, 8.456], [4.768, 3.345, 10.592], [4.125, 0.058, 3.274], [3.312, 0.874, 0.614], [4.817, 10.81, 9.555], [1.314, 1.198, 2.289], [10.914, 7.186, 1.729], [1.469, 9.525, 3.296], [0.132, 9.054, 6.792], [4.207, 7.952, 10.796], [10.418, 0.971, 8.672], [9.971, 9.718, 1.97], [7.55, 8.703, 3.142], [6.645, 5.606, 9.982], [5.49, 0.001, 6.648], [9.722, 5.974, 6.27], [3.317, 2.003, 5.026], [2.961, 4.005, 1.796], [8.252, 1.367, 6.82], [8.705, 3.05, 9.244], [8.485, 6.352, 2.643], [9.75, 0.313, 4.4], [7.047, 0.033, 4.222], [0.217, 8.928, 10.585]], "Zn": [[9.86, 1.899, 5.779], [4.566, 1.957, 3.642], [9.468, 7.907, 6.57]]}}, "run_times": ["r²SCAN response to a field in our DFT code, 4 runs (98 to 101 atoms): 26 to 36 s each on one H100."]}